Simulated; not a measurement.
{"formula": "ZrSiP2", "space_group": "Pm", "property": "Bader charges", "method": {"name": "r²SCAN, with Bader's analysis of the density", "program": "our DFT code", "known_error": "In our tests on over 100 crystals, our DFT code's and VASP's mean charges of an element differed by 0.01 e in the median, and by about 0.3 e at most, in perchlorates, where our DFT code's match a calculation with all the electrons."}, "notes": ["Sites are numbered by element in the order of the structure's list, and are given only where an element's atoms differ by 0.05 e or more.", "A Bader charge is not an oxidation state: in a salt it's usually smaller, and in an alloy it also counts how the atoms share the space.", "Our own script averages the atoms' charges, and gives any maximum of the density on a bond between two like atoms of a non-metal or metalloid to those atoms.", "Electrons between the atoms, as in an electride, count as an atom's unless the density has a maximum there."], "caution": "The crystal's structure or ground state is in some doubt; see the notes after the results.", "structure": {"cell": {"a": 3.719, "b": 3.637, "c": 5.347, "beta": 110.03}, "sites": [["Zr", "1a", 0, 0, 0], ["Si", "1b", 0.3466, 0.5, 0.4138], ["P", "1a", 0.7317, 0, 0.4144], ["P", "1b", 0.4218, 0.5, 0.8438]], "relaxed_in": "r²SCAN", "starting_structure": "a calculated one from the Alexandria database"}, "values": {"mean_charges_e": {"Zr": 1.77, "Si": 1.11, "P": -1.44}, "charges_of_unlike_sites_e": {"P1": -1.37, "P2": -1.5}, "mean_basin_volumes_Å3": {"Zr": 13.1, "Si": 11.5, "P": 21.7}}, "ground_state": {"method": "r²SCAN", "program": "our DFT code", "energy_above_hull_meV_per_atom": 26, "magnetic_order": "none"}, "notes_on_the_results": {"notes": ["The remaining notes are on the crystal's structure and ground state.", "The ground state's bands, in r²SCAN, touch or overlap only slightly, and that functional can close a real gap."]}, "run_times": {"this_property": ["Our DFT code, r²SCAN single point with Bader charges (4 atoms, 3,042 k-points): 12 s on 16 vCPUs (AMD EPYC)."]}}